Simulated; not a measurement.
{"formula": "ErAuIn", "space_group": "P-62m", "property": "Bader charges", "method": {"name": "r²SCAN, with Bader's analysis of the density", "program": "our DFT code", "known_error": "In our tests on ten compounds of lanthanides with 4f in the core, our DFT code's charge on the lanthanide was 0.03 to 0.08 e higher than VASP's, and no other element's differed by more."}, "notes": ["Sites are numbered by element in the order of the structure's list, and are given only where an element's atoms differ by 0.05 e or more.", "A Bader charge is not an oxidation state: in a salt it's usually smaller, and in an alloy it also counts how the atoms share the space.", "Our own script averages the atoms' charges, and gives any maximum of the density on a bond between two like atoms of a non-metal or metalloid to those atoms.", "Electrons between the atoms, as in an electride, count as an atom's unless the density has a maximum there.", "The values leave out spin–orbit coupling.", "The remaining notes are on the crystal's structure and ground state.", "Er is calculated as trivalent, with its 4f electrons held in the core, so their moment and levels are left out. Its PAW file is pslibrary's, regenerated with an added f projector that was set by agreement with VASP.", "The ground state's values with spin–orbit coupling are our DFT code's without it, plus the changes that VASP finds in r²SCAN, since our DFT code can't add it with our PAW files that hold 4f electrons in the core."], "caution": "The crystal's structure or ground state is in some doubt; see the notes after the results.", "values": {"mean_charges_e": {"Er": 1.66, "Au": -1.66, "In": 0.0}, "charges_of_unlike_sites_e": {"Au1": -1.46, "Au2": -1.76}, "mean_basin_volumes_Å3": {"Er": 16.4, "Au": 27.8, "In": 22.3}}, "structure": {"cell": {"a": 7.702, "c": 3.885}, "sites": [["Er", "3f", 0.4027, 0, 0], ["Au", "1a", 0, 0, 0], ["Au", "2d", "1/3", "2/3", 0.5], ["In", "3g", 0.7365, 0, 0.5]], "relaxed_in": "r²SCAN", "starting_structure": "a measured one from the Crystallography Open Database"}, "ground_state": {"method": "r²SCAN", "program": "our DFT code", "energy_above_hull_meV_per_atom": 0, "magnetic_order_without_4f_moments": "none"}, "notes_on_the_results": {"notes": ["The remaining notes are on the crystal's structure and ground state.", "Learned potentials relaxed some other structures of this formula and put them higher, and DFT didn't calculate them, so one may still be lower."]}, "run_times": {"this_property": ["Our DFT code, r²SCAN single point with Bader charges (9 atoms, 637 k-points): 39 s on 4 vCPUs (AMD EPYC)."]}}